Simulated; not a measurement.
{"formula": "ScFe2B6", "space_group": "Immm", "property": "magnetocrystalline anisotropy and orbital moments", "method": {"name": "r²SCAN with spin–orbit coupling, in the projected form, by second variation, summed by tetrahedra", "program": "dft", "known_error": "On 20 ferromagnetic metals in our tests, given their measured structures and orders, it had the measured easy direction for 16 and the anisotropy constant within a factor of two for 10, but another order can reverse its sign. r²SCAN has no unique form for spins that can tilt. On 60 random magnets with small cells, in the DFT code but with smearing, older PAW data and coarser k-meshes, the spin–orbit part in its multicollinear form, which we trust less, differed from the projected form's by a median of 21%, and had the other sign for 6. In the projected form, second variation came within 10% of self-consistent runs for 56 of the 58 of those that had both."}, "notes": ["The anisotropy is for 0 K, and includes the dipolar energy. We haven't tested the orbital moments against measurements.", "The remaining notes are on the crystal's structure and ground state.", "r²SCAN puts the magnetic metals Cr, Fe and Co too low in energy beside many of their compounds, so one that has been made can seem unstable, most of all where that element is among its competing phases.", "r²SCAN can give a metal moments that are too large, or that the real one lacks, and can choose the wrong order."], "structure": {"cell": {"a": 3.022, "b": 6.098, "c": 8.266}, "sites": [["Sc", "2a", 0, 0, 0], ["Fe", "4j", 0.5, 0, 0.346], ["B", "4h", 0, 0.1518, 0.5], ["B", "8l", 0, 0.2437, 0.3069]], "relaxed_in": "r²SCAN", "starting_structure": "a calculated one from the Alexandria database"}, "values": {"anisotropy_constant_MJ_per_m3": 0.065, "anisotropy_energy_meV_per_magnetic_atom": 0.016, "easy_axis": "[0 1 −0.46]", "hard_axis": "[0 0.84 1]", "direction_is_clear_of_the_k_point_error": true, "orbital_moments_μB": {"spins along [0 1 −0.46]": {"Fe": 0.019}, "spins along a": {"Fe": 0.016}}}, "ground_state": {"method": "r²SCAN", "program": "dft", "energy_above_hull_meV_per_atom": 73, "magnetic_order": "antiferromagnetic"}, "notes_on_the_results": {"notes": ["In the calculated order, spins are parallel out to 3.02 Å, and opposed in half of the Fe–Fe pairs at 3.75 Å and in none at 3.95 Å. The real crystal's pattern can be another.", "Spin–orbit coupling is added to the collinear state by second variation. In r²SCAN the spin moments within atomic spheres are Fe ±1.33 μB.", "The easiest direction is [0 1 −0.46]. Spins along a cost 0.0156 meV per magnetic atom more, and along [0 0.84 1], the hardest, 0.1911. The barrier between the first two is K = 0.065 MJ/m³, to within about 0.007 from the k-points and how they are summed. The order has less symmetry than the crystal, and this is for the domain whose spins are reversed by the shortest step along [1 1 −1] and kept by that along [111].", "In meV per magnetic atom, the energy along a less that along [0 1 −0.46] is made of +0.0365 from spin–orbit coupling in second variation with smearing, +0.0026 from removing the smearing and −0.0235 from the dipolar fields between the atoms (without a sample's shape). Half the change in each element's spin–orbit energy is Sc +0.0008, Fe +0.0354, B +0.0002. That splits what two elements cause together equally between them, and would add up to the first part if second order were exact.", "Orbital moments are means over a site's atoms, projected on orthogonalised (Löwdin) atomic orbitals, in second variation, and positive where parallel to the atom's spin.", "The dipolar part is summed over the spin density of the run without spin–orbit coupling. It leaves out each atom's field on itself, taking an atom to be all the points that lie nearest to it. With touching spheres as the atoms, it would be −0.0248 meV per magnetic atom, in place of −0.0235.", "In its projected form, r²SCAN sees the spin density only along the direction that is being tested, so a tilt of the spins away from that direction has no exchange field.", "The finest k-mesh has 1,920 points. The directions' energies are summed on it by tetrahedra, which have no smearing but converge more slowly with the k-mesh. The density, the spin and orbital moments and the elements' shares have a Gaussian smearing of 0.1 eV. The PAW data and the cutoff, of 561 eV, are the defaults of the DFT code."]}, "run_times": {"this_property": ["r²SCAN single point (18 atoms, 240 k-points, spin-polarised): 32 s on 4 vCPUs (Intel Xeon).", "NumPy and SciPy, dipolar sum over the spin density: 8 s on 4 vCPUs (Intel Xeon).", "r²SCAN single point with force-theorem magnetic anisotropy, continued from the converged state (18 atoms, 240 k-points, 1,920-point k-mesh for the non-self-consistent bands, spin-polarised): 8.5 min on 4 vCPUs (Intel Xeon).", "Together these used 37 vCPU-minutes."]}}